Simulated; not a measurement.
{"formula": "ScAuSn", "space_group": "F-43m", "property": "point defect", "of": {"defect": "In on Sn's site"}, "method": {"name": "r²SCAN supercell at one k-point, searched from several starting structures in PBEsol, corrected for its size, and set against HSE06's band edges", "program": "VASP 6.6.1, with our DFT code for the band edges and the permittivity, and pydefect 0.10.1 for the correction", "known_error": "Twenty-four acceptors' levels were 0.26 eV from measured ones on average, and mostly too deep; formation energies were 0.5 eV off for Schottky and Frenkel pairs, nearly all in halides, and a like calculation of neutral oxygen vacancies was 0.8 eV off."}, "notes": ["Charges from +1 to −1 were calculated, in a supercell of 48 atoms whose images lie 11.2 Å apart. There, at one mean-value k-point, away from Γ, VASP relaxed eight defect structures with PBEsol, and then, with r²SCAN, the best at each charge that the defect held. A relaxation stops, often at its first step in the second functional, once it is predicted to gain under 4 meV more in the first or 8 meV in the second, and that gain is counted. One that runs out of steps may have up to 50 meV left. The size correction (after Kumagai and Oba) uses a static permittivity of 19.9.", "Only the nearest neighbours are listed, so longer bonds may be left out.", "The remaining notes are on the crystal's structure and ground state.", "In an intermetallic compound, boride, carbide or silicide of a transition metal, the gap in r²SCAN can be too wide as well as too narrow.", "With spin–orbit coupling a gap in r²SCAN is usually too narrow, so it needn't be nearer the real one than the gap without."], "caution": "Some of these results are doubtful; see the notes after them.", "structure": {"cell": {"a": 6.464}, "sites": [["Sc", "4a", 0, 0, 0], ["Au", "4c", 0.25, 0.25, 0.25], ["Sn", "4b", 0.5, 0.5, 0.5]], "relaxed_in": "r²SCAN", "starting_structure": "a measured one from the Crystallography Open Database"}, "values": {"host_band_gap_eV": 0.31, "stable_charges": [0, -1], "transition_levels": [{"charges": "0/-1", "above_valence_band_eV": 0.03, "below_conduction_band_eV": 0.28, "kind": "shallow acceptor"}], "formation_energy_with_fermi_level_at_valence_band_top_eV": {"0": -0.12, "-1": -0.09}, "formation_energy_with_fermi_level_in_mid_gap_eV": -0.24, "growth_for_these_energies": {"favours_the_defect": "most", "chemical_potentials_from_elements_at_0_K_eV": {"In": -0.07, "Sn": -0.38}, "in_equilibrium_with": ["solid ScAuIn (structure by analogy)"]}}, "ground_state": {"method": "r²SCAN", "program": "our DFT code", "energy_above_hull_meV_per_atom": 0, "magnetic_order": "none"}, "notes_on_the_results": {"notes": ["Its formation energy is below zero at every Fermi level, so either the crystal takes up this defect in bulk, or a competing phase that would limit it isn't listed.", "Aligned by the mean electrostatic potential, HSE06's valence-band top lies 0.01 eV below r²SCAN's, and its conduction-band bottom 0.07 eV above r²SCAN's, whose gap is 0.23 eV with the supercell's settings. These values leave out spin–orbit coupling, which narrows the ground state's gap by 0.14 eV. Unless it is said below, a deep level stays put while those edges move, so its depth changes by that edge's shift.", "The level (0/−1) is shallow: no deeper state of its hole was found by a search that began in PBEsol, and a hydrogen-like model with a calculated band mass of 0.82 free-electron masses binds it by roughly 0.028 eV.", "At a charge of −1, it has 4 Au at 2.81 Å and 6 Sc at 3.21 Å, where Sn had 4 Au at 2.80 Å and 6 Sc at 3.23 Å."]}, "run_times": {"this_property": ["Our DFT code, r²SCAN single point (3 atoms, 5×5×5 k-mesh): 7 s on 4 vCPUs (AMD EPYC).", "Our DFT code, HSE06 single point with band energies (3 atoms, 6×6×6 k-mesh, bands at 1 k-point): 11 s on 16 vCPUs (AMD EPYC).", "Our DFT code, r²SCAN single point with band energies (3 atoms, 7×7×7 k-mesh, bands at 4 k-points): 8 s on 4 vCPUs (AMD EPYC).", "Our DFT code, r²SCAN DFPT Γ-point phonons, permittivity and Born charges with their ground state (3 atoms, 7×7×7 k-mesh, further k-points of its own for the field's response): 19 s on 4 vCPUs (AMD EPYC).", "pydefect, finite-size charge corrections, 7 runs: 2 s each on 4 vCPUs (AMD EPYC), summing to 14 s.", "Its runs, timed or not, include those on the perfect crystal, and any on an element, but not those behind its hull of competing phases."]}}